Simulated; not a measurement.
{"formula": "Rb2RhNp3O12", "space_group": "P-1", "property": "relaxed structure and formation energy", "method": {"name": "r²SCAN", "program": "dft", "known_error": "On compounds of Pa to Cm in our tests, with or without rVV10, it missed over 50 measured formation enthalpies by 0.07 to 0.08 eV per atom and 147 volumes by 2.2% on average."}, "notes": ["A learned potential took the relaxation's first steps, and DFT finished it. No distortion of lower symmetry was looked for, except any that an order of spins or orbitals brings, so the crystal may be unstable against one.", "The values with spin–orbit coupling rest on a further run, with no atom moved and the spins started along c. All the others leave it out. With Pa to Cm we haven't tested the coupling's effect on the formation energy against measurement, and it can differ much between functionals and between programs.", "The hull is built from a list of measured and predicted phases of these elements, in the same method. Most of those were relaxed by a learned potential and then loosely by DFT, which in a few left the potential's cell as it was.", "In our tests the cohesive energies of 22 transition metals missed by 0.4 eV per atom on average, and a compound carries its elements' errors in proportion.", "In our tests the cohesive energies of Th to Cm missed by up to 1 eV per atom.", "A label such as Np1 counts that element's sites, in the structure's order.", "The formation energy is relative to bcc Rb, fcc Rh, α-Np and O₂ molecules.", "Our list of phases has no other structure of this formula, so none was compared.", "A partly filled 5f shell has several states in r²SCAN, and a calculation can end in one that is up to 0.1 eV per atom above the lowest, with another gap and another ranking of the magnetic orders. An order of the 5f electrons can distort a crystal far more here than it really does: in our tests it strained a cubic one by 3.5%.", "The moments on neptunium are the spins alone, without the orbital moment, which opposes the spin and is usually as large or larger. The real moments on neptunium, and their order, may be quite different, or they may vanish.", "Neptunium has no stable isotope, so this crystal is radioactive.", "With spin–orbit coupling a gap in r²SCAN is usually too narrow, so it needn't be nearer the real one than the gap without.", "The magnetic orders were compared without spin–orbit coupling, which is strong on Rh, and can change which is lowest.", "r²SCAN can choose the wrong magnetic order, or give one to a crystal that really has none."], "structure": {"cell": {"a": 7.431, "b": 7.435, "c": 7.448, "alpha": 63.24, "beta": 63.24, "gamma": 63.45}, "sites": [["Rb", "2i", 0.383, 0.3497, 0.3645], ["Rh", "1a", 0, 0, 0], ["Np", "1b", 0, 0, 0.5], ["Np", "1c", 0, 0.5, 0], ["Np", "1d", 0.5, 0, 0], ["O", "2i", 0.0561, 0.6962, 0.0667], ["O", "2i", 0.0586, 0.6947, 0.6569], ["O", "2i", 0.0753, 0.0476, 0.702], ["O", "2i", 0.3059, 0.3406, 0.9378], ["O", "2i", 0.3071, 0.9301, 0.9508], ["O", "2i", 0.3347, 0.9437, 0.3124]], "relaxed_in": "r²SCAN", "before_relaxation": {"source": "a calculated one from the Alexandria database", "space_group": "R-3m", "cell": {"a": 7.855, "c": 17.87}, "sites": [["Rb", "6c", 0, 0, 0.3705], ["Rh", "3a", 0, 0, 0], ["Np", "9d", 0.5, 0, 0.5], ["O", "18h", 0.123, 0.877, 0.9375], ["O", "18h", 0.1281, 0.8719, 0.1945]]}}, "values": {"formation_energy_eV_per_atom": -2.512, "energy_above_hull_meV_per_atom": 67, "cohesive_energy_eV_per_atom": 5.52, "band_gap_eV": 0.16, "gap_is_direct": false, "least_direct_gap_eV": 0.27, "density_g_per_cm3": 6.26, "volume_Å3_per_atom": 17.35, "magnetic_order": "ferrimagnetic", "kind_of_order_is_decided_in_this_method": true, "net_moment_μB_per_formula_unit": 0.0, "formation_energy_with_spin_orbit_eV_per_atom": -2.553, "band_gap_with_spin_orbit_eV": 0.0, "dimensions_of_bonding": 3, "is_polar": false, "nearest_neighbours_Å": {"Rh–O": 1.93, "Np–O": 1.94, "Rb–O": 3.22}, "neighbours": {"Rb": "10 O at 3.22 to 3.75 Å [6 more O at 3.93 to 4.03 Å]", "Rh": "6 O (2 at 1.93, 2 at 1.96 and 2 at 1.99 Å) [RhO₆ octahedron, angles 86 to 94°]", "Np1 and Np3": "6 O at 1.94 to 2.23 Å [NpO₆ octahedron, uneven bonds, angles 87 to 93°]", "Np2": "6 O (4 at 1.98 and 2 at 2.25 Å) [NpO₆ octahedron, uneven bonds]", "O1 and O5": "1 Rh at 1.96 to 1.99 Å, 1 Np at 1.94 to 1.98 Å and 1 Rb at 3.22 to 3.40 Å", "O2 and O4": "2 Np (1 at 1.97 to 1.98 and 1 at 2.23 to 2.25 Å) (135 to 136° apart) and 2 Rb at 3.33 to 3.52 Å", "O3": "1 Rh at 1.93 Å, 1 Np at 2.03 Å and 2 Rb at 3.31 and 3.75 Å", "O6": "2 Np at 2.03 and 2.19 Å (136° apart) and 2 Rb at 3.27 and 3.40 Å"}, "shortest_distances_of_other_pairs_Å": {"Rh–Np": 3.72, "Np–Np": 3.9}, "lowest_mixture_of_other_formulas": [{"formula": "Rb2Np2O7", "space_group": "Imma", "share_of_atoms": 0.611, "formation_energy_eV_per_atom": -2.879, "structure_is_by_analogy": true}, {"formula": "NpO3", "space_group": "I4/mcm", "share_of_atoms": 0.222, "formation_energy_eV_per_atom": -2.971, "structure_is_by_analogy": true}, {"formula": "RhO2", "space_group": "P4_2/mnm", "share_of_atoms": 0.167, "formation_energy_eV_per_atom": -0.956, "structure_is_from": "the Materials Project"}], "energy_above_that_mixture_meV_per_atom": 67}, "notes_on_the_results": {"notes": ["The crystal's relaxation began in space group R-3m with 18 atoms in the primitive cell, and didn't keep that symmetry.", "Through its 6 O, Rh shares corners with 6 Np. Through its 6 O, each Np shares corners with 2 Rh and 4 Np (Np–O–Np 135 to 136°). That count leaves out Rb.", "Against the structure on which the magnetic orders were first compared, the lowest one's relaxation shifts atoms by up to 0.15 Å.", "The band gap is indirect, from Γ to the zone-boundary point k = (0.5, 0, 0.5). Both edges of the gap belong to the spin of the negative moments. The least direct gap within one spin lies at the zone-boundary point k = (0.5, 0, 0.5). r²SCAN puts the filled 5f levels of neptunium too high and the empty ones too low, so the real gap may be much wider than r²SCAN's, as it was by 1.5 to 2 eV in our tests of three dioxides. Here k is in the reciprocal axes of the conventional cell.", "With spin–orbit coupling it has no gap, as the valence and conduction bands, of both spins together, overlap by at least 0.14 eV."]}, "run_times": {"relaxation_and_ground_state": ["The learned potential PET-OMat, first guess at the structure, which DFT may not use (18 atoms): 11 s on 4 vCPUs (AMD EPYC).", "r²SCAN single point, 4 runs (18 atoms): from 26 s (3×3×3 k-mesh, spin-polarised) to 67 s (4×4×4 k-mesh, spin-polarised, light settings) on 4 vCPUs (Intel Xeon), summing to 2.9 min.", "r²SCAN single point, 22 runs (spin-polarised): from 19 s (18 atoms, 4×4×4 k-mesh, light settings) to 8.0 min (36 atoms, 216 k-points) on 16 vCPUs, summing to 35 min.", "r²SCAN relaxation, 6 runs: from 63 s (18 atoms, 5×5×5 k-mesh, 8 steps) to 35 min (18 atoms, 336 k-points, spin-polarised, 19 steps) on 16 vCPUs (Intel Xeon), summing to 67 min.", "r²SCAN single point with band energies, 3 runs (18 atoms, spin-polarised): from 49 s (48 k-points, bands at 19 k-points) to 5.0 min (336 k-points, bands at 230 k-points) on 16 vCPUs (Intel Xeon), summing to 9.6 min.", "r²SCAN+SOC single point with band energies (18 atoms, 48 k-points, bands at 19 k-points): 8.9 min on 16 vCPUs (Intel Xeon).", "Together these used 32 vCPU-hours."]}}